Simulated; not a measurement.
{"formula": "CsAuSe3", "space_group": "C2/c", "property": "Seebeck coefficient against doping and temperature", "of": {"carriers": "holes"}, "method": {"name": "Boltzmann equation at a constant relaxation time, on r²SCAN's bands with spin–orbit coupling and without rVV10", "program": "The DFT code and BoltzTraP2 26.3.1", "known_error": "In our only tests with gaps over 1 eV in r²SCAN, on three oxides and TiCoSb, whose gaps reach 2.2 eV, it fell short of all 14 measured coefficients, typically by a third."}, "notes": ["BoltzTraP2 interpolated the bands from 219 k-points that symmetry leaves distinct, and misses further points near the edges by about 1 meV.", "Each mass is that of one parabolic band with as many holes and the same conductivity or Seebeck coefficient.", "The values without an axis are for grains of all orientations side by side. In so low a symmetry the axes are the conductivity's principal ones, which are found anew at each doping and temperature.", "While one sign of carrier conducts, the coefficient depends on how the relaxation time changes with energy, and not on its length. The second set of values has scattering in proportion to the density of states, which in doped crystals missed measurements by more, nearly always falling short, and sometimes had the wrong sign.", "Doping only moves the Fermi level in the static crystal's bands, which is crude at 10²¹ per cm³. Phonon drag and polarons are left out, and whether the crystal can be so doped or so heated isn't calculated.", "The remaining notes are on the crystal's structure and ground state.", "The gap in r²SCAN+rVV10 is typically 20 to 30% too narrow, by our tests."], "caution": "Some of these results are doubtful; see the notes after them.", "values": {"net_doping_per_cm3": [1e+18, 1e+19, 1e+20, 1e+21], "seebeck_coefficient_microvolt_per_K": {"300 K": [514, 318, 145, 63], "600 K": [635, 438, 250, 112], "900 K": [696, 510, 316, 146]}, "seebeck_coefficient_with_scattering_by_density_of_states_microvolt_per_K": {"300 K": [447, 252, 79, -4], "600 K": [545, 348, 158, 22], "900 K": [572, 415, 221, 60]}, "seebeck_coefficient_by_axis_microvolt_per_K": {"best conducting": {"300 K": [512, 317, 145, 73], "600 K": [642, 445, 259, 122], "900 K": [706, 519, 325, 154]}, "second": {"300 K": [511, 316, 140, 52], "600 K": [622, 424, 236, 100], "900 K": [681, 496, 303, 137]}, "third": {"300 K": [521, 325, 151, 56], "600 K": [637, 440, 251, 106], "900 K": [692, 507, 313, 141]}}, "conductivity_over_relaxation_time_1e18_per_ohm_m_s": {"300 K": [0.034, 0.34, 3.0, 17], "600 K": [0.024, 0.24, 2.2, 16], "900 K": [0.018, 0.18, 1.7, 13]}, "conductivity_over_relaxation_time_by_axis_1e18_per_ohm_m_s": {"best conducting": {"300 K": [0.045, 0.44, 3.9, 25], "600 K": [0.032, 0.32, 3.0, 23], "900 K": [0.025, 0.25, 2.4, 20]}, "second": {"300 K": [0.034, 0.34, 3.0, 14], "600 K": [0.023, 0.22, 2.1, 13], "900 K": [0.016, 0.15, 1.5, 11]}, "third": {"300 K": [0.024, 0.24, 2.2, 13], "600 K": [0.018, 0.17, 1.6, 11], "900 K": [0.013, 0.13, 1.2, 9.6]}}, "undoped_seebeck_coefficient_microvolt_per_K": {"600 K": -350, "900 K": -227}, "undoped_seebeck_coefficient_with_scattering_by_density_of_states_microvolt_per_K": {"600 K": -859, "900 K": -553}, "undoped_seebeck_coefficient_by_axis_microvolt_per_K": {"best conducting": {"600 K": -484, "900 K": -300}, "second": {"600 K": -394, "900 K": -265}, "third": {"600 K": 31, "900 K": -1}}, "undoped_conductivity_over_relaxation_time_1e18_per_ohm_m_s": {"600 K": 2.8e-05, "900 K": 0.003}, "undoped_conductivity_over_relaxation_time_by_axis_1e18_per_ohm_m_s": {"best conducting": {"600 K": 3.9e-05, "900 K": 0.0043}, "second": {"600 K": 2.8e-05, "900 K": 0.0028}, "third": {"600 K": 1.7e-05, "900 K": 0.0019}}, "undoped_carriers_of_each_sign_per_cm3": {"600 K": 390000000000000.0, "900 K": 6e+16}, "fermi_level_below_the_valence_band_top_eV": {"300 K": [-0.09, -0.03, 0.05, 0.19], "600 K": [-0.25, -0.13, 0.0, 0.16], "900 K": [-0.45, -0.27, -0.09, 0.13]}, "conductivity_mass_in_electron_masses": {"300 K": [0.83, 0.84, 0.94, 1.6], "600 K": [1.2, 1.2, 1.3, 1.8], "900 K": [1.6, 1.6, 1.7, 2.1]}, "seebeck_mass_in_electron_masses": {"300 K": [1.2, 1.2, 1.2, 2.2], "600 K": [1.5, 1.5, 1.6, 2.1], "900 K": [1.8, 1.8, 1.8, 2.0]}, "highest_power_factor_over_relaxation_time_1e10_W_per_m_K2_s": {"300 K": 7.0, "600 K": 20, "900 K": 29}, "doping_at_that_power_factor_per_cm3": {"300 K": 1e+21, "600 K": 7e+20, "900 K": 8e+20}, "seebeck_coefficient_at_that_power_factor_microvolt_per_K": {"300 K": 63, "600 K": 127, "900 K": 164}, "with_a_coefficient_of_at_least_100_microvolt_per_K": {"highest_power_factor_over_relaxation_time_1e10_W_per_m_K2_s": {"300 K": 6.3}, "doping_at_that_power_factor_per_cm3": {"300 K": 1e+20}, "seebeck_coefficient_at_that_power_factor_microvolt_per_K": {"300 K": 136}}, "gap_of_these_bands_eV": 1.23}, "structure": {"cell": {"a": 6.519, "b": 13.524, "c": 7.576, "beta": 111.72}, "sites": [["Cs", "4e", 0, 0.1518, 0.25], ["Au", "4e", 0, 0.4259, 0.25], ["Se", "4e", 0, 0.8035, 0.25], ["Se", "8f", 0.2181, 0.4133, 0.0526]], "relaxed_in": "r²SCAN+rVV10", "starting_structure": "a measured one from the Crystallography Open Database"}, "ground_state": {"method": "r²SCAN+rVV10", "program": "dft", "energy_above_hull_meV_per_atom": 7, "magnetic_order": "none"}, "notes_on_the_results": {"notes": ["The undoped crystal's own electrons and holes change the coefficient by 10 μV/K or more up to 10¹⁸ per cm³ at 900 K, and the second set's often at heavier doping and lower temperature too. Those values hang on the gap, and on giving electrons and holes the same relaxation time. r²SCAN usually makes a gap too narrow. HSE06 gives these bands a gap of 1.71 eV.", "The bands have a gap of 1.23 eV, against a gap of 1.26 eV without spin–orbit coupling.", "Within 0.3 eV of their top, the valence bands have maxima at a point near k = (0.42, 1, −0.37) (2 valleys) and at a point near k = (0.44, 0, −0.63) (2 valleys, 0.23 eV lower). Here k is in the reciprocal axes of the conventional cell. Valleys with a barrier of under 15 meV between them count as one.", "The undoped values hang on the gap, and the coefficient above all on the assumption that electrons and holes have the same relaxation time. At 600 and 900 K they hold only for a perfect crystal, since a real one's defects can outnumber so few carriers. At 600 K the coefficient can be tens of μV/K off, since the sums count no state over 18 kT from the Fermi level. At 300 K the gap is too wide for the sums to give them.", "The highest power factor is sought among the dopings of 10¹⁷ to 10²¹ per cm³ that give the coefficient the carriers' own sign, and leave the Fermi level within 0.5 eV of the gap. At 300 K it is still rising at one of those limits. At 300 K its coefficient is under 100 μV/K in size, so the carriers' own conduction of heat would leave a poor thermoelectric."]}, "run_times": {"this_property": ["r²SCAN single point, 2 runs (10 atoms): 13 s (36 k-points) and 26 s (120 k-points) on 4 vCPUs (AMD EPYC).", "r²SCAN single point with band energies (10 atoms, 36 k-points, bands at 98 k-points): 10 s on 16 vCPUs (AMD EPYC).", "r²SCAN single point with band energies, 2 runs (10 atoms, 36 k-points): 21 s (bands at 28 k-points) and 21 s (bands at 30 k-points) on 4 vCPUs (AMD EPYC).", "r²SCAN+SOC single point with band energies, 3 runs (10 atoms, 36 k-points): from 31 s (bands at 39 k-points) to 70 s (bands at 148 k-points) on 16 vCPUs (Intel Xeon), summing to 2.6 min.", "BoltzTraP2, band interpolation and Boltzmann transport (10 atoms, 8 bands, 219 irreducible k-points): 4 s on 4 vCPUs (AMD EPYC).", "BoltzTraP2, band interpolation and search for valleys (10 atoms, 8 bands, 219 irreducible k-points): 2 s on 4 vCPUs (AMD EPYC).", "Together these used 50 vCPU-minutes."]}}